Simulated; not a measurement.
{"formula": "Na4HgP2", "space_group": "R-3m", "property": "refractive index and optical absorption", "method": {"name": "r²SCAN+rVV10 by independent particles, moved to HSE06's gap, without excitons, local fields, phonons or spin–orbit coupling", "program": "dft", "known_error": "In our tests on 54 crystals with direct gaps over 1.2 eV, it missed the refractive index measured below the gap by 3% on average, while Abbe numbers were about a quarter too high, and absorption near the edge was often only half the measured."}, "notes": ["If p, d or f levels of Hg form a band edge, spin–orbit coupling mixes them, which can brighten a weak or forbidden transition, though not one that parity forbids, and can shrink the spread between polarisations.", "The onsets share the error of HSE06's gap. In our tests on 150 semiconductors to which it gave 1 to 4 eV, HSE06 missed the measured gap by 0.3 eV on average, and was up to about 1 eV too narrow in ionic ones.", "The remaining notes are on the crystal's structure and ground state.", "Without spin–orbit coupling, a narrow gap in r²SCAN+rVV10 of a compound of Sb, Te, Hg or Tl can be too wide as well as too narrow."], "caution": "Some of these results are doubtful; see the notes after them.", "structure": {"cell": {"a": 4.949, "c": 25.442}, "sites": [["Na", "6c", 0, 0, 0.2066], ["Na", "6c", 0, 0, 0.4019], ["Hg", "3a", 0, 0, 0], ["P", "6c", 0, 0, 0.0937]], "relaxed_in": "r²SCAN+rVV10", "starting_structure": "a measured one from the Crystallography Open Database"}, "values": {"refractive_index_at_long_wavelengths": 2.44, "electronic_permittivity": 5.94, "refractive_index_at_589_nm": 2.87, "refractive_index_at_589_nm_by_polarisation": {"across c": 2.38, "along c": 3.66}, "birefringence_at_long_wavelengths": 0.81, "birefringence_at_589_nm": 1.273, "abbe_number": null, "onset_of_direct_absorption_at_1_per_μm_eV": 2.06, "onset_above_band_gap_eV": 0.48, "onset_of_direct_absorption_at_10_per_μm_eV": 2.65, "direct_absorption_at_589_nm_per_μm": 1.2, "efficiency_of_an_ideal_solar_cell_0.5_μm_thick_by_direct_absorption_percent": 15.3}, "ground_state": {"method": "r²SCAN+rVV10", "program": "dft", "energy_above_hull_meV_per_atom": 0, "magnetic_order": "none"}, "notes_on_the_results": {"notes": ["Every transition is moved up by 0.35 eV, which makes the least direct gap 1.82 eV, as in HSE06. The band gap in HSE06 is 1.58 eV, and without phonons nothing is absorbed between the two.", "The transition across r²SCAN+rVV10's least direct gap, at Γ, is forbidden or nearly so: its Kane energy 2|p|²/m is under 0.01 eV. The first transition at that point whose mean Kane energy is 1 eV or more lies 0.56 eV higher.", "Some polarisation reaches 1 per μm at 2.03 eV, and at 2.18 eV all of them do, a spread of 0.16 eV. By axis, it is first reached at 2.03 eV across c and 2.18 eV along c.", "Up to 9 eV, the mean ε₂, smoothed, has peaks of 7.6 at 3.0 eV, 9.1 at 5.0 eV and 6.5 at 5.9 eV.", "Light of 589 nm lies above the direct gap, so the index there is the real part of a complex one, which we haven't tested and which can change fast with the wavelength. The mean index rises by 0.5510 from 656 to 486 nm, for an Abbe number of 3.4, which doesn't count, since the crystal absorbs at or near those wavelengths.", "Sunlight (AM1.5G) offers 26.1 mA/cm² above the band gap of 1.58 eV, of which a film 500 nm thick on a mirror, with no reflection at its front, absorbs 13.2 by direct transitions. With only the radiative loss of a perfect absorber with that gap, a film's efficiency would be 15.3%."]}, "run_times": {"this_property": ["HSE06 single point with band energies (7 atoms, 108 k-points, bands at 3 k-points): 17 s on 16 vCPUs (AMD EPYC).", "r²SCAN+rVV10 single point with independent-particle optics, 2 runs (7 atoms, 108 k-points): 14 s (1 k-point for the optics, 12 empty bands) and 2.6 min (34 empty bands) on 4 vCPUs (AMD EPYC).", "Together these used 16 vCPU-minutes."]}}